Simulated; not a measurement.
{"material": "amorphous Zr₀.₇La₀.₃O₁.₈₅ on monolayer MoS₂", "family": "amorphous insulators on monolayer channels", "design": {"channel": "MoS2", "host": "Zr", "guest": "La", "share": 0.3, "nitrogen": 0}, "what": "one periodic stack of amorphous Zr₀.₇La₀.₃O₁.₈₅ and monolayer MoS₂, with two interfaces", "formula": "La12Mo12Zr28H8O78S24", "method": "A stack is periodic, with one perfect trigonal prismatic sheet of 12 formula units between the two faces of a film of the insulator. The film was melted and quenched alone by the learned potential PET-MAD, with every mass set to 25 u, and four hydrogens on each face, which extra anions balance (two H₂O in an oxide). Restraints kept it within 21 Å, the anions apart, and each hydrogen on an anion near its face. That potential, with D3's dispersion, laid the sheet on the film and set the stack's height. Then r²SCAN+rVV10 relaxed its atoms for up to about eight steps at Γ, and r²SCAN at one other k-point lined up the sheet and the film's middle by the potentials at their atoms. The insulator's edges are medians over 6 cells of the glass alone, which PET-MAD quenched and r²SCAN relaxed. They are from PBE0 with 1/ε∞ of exact exchange, in one snapshot of PET-MAD's zero-point and 300 K vibrations. The sheet is cut from the 2H crystal, as r²SCAN+rVV10 relaxes that. Its edges are the free sheet's in HSE06, each moved as spin–orbit coupling moves r²SCAN's. The code is our DFT code, but for the crystal, the spin–orbit shifts and the glass's ε∞, which are VASP's.", "check_against_measurements": {"summary": "This method failed its check, against 20 barriers for holes by photoemission on MoS₂ and WS₂ of one or more layers. A change of insulator was 1.31 eV off (root mean square), where 0.5 was allowed and predicting no change gives 1.28. The values were 1.0 eV off, and the worst, one each of TiO₂ and ZnO, 2.5 eV. Three changes of channel on silica were 0.95 eV off, against 0.57. Six conduction edges by internal photoemission were from 0.4 eV too low to 1.4 eV too high. These figures are from before hydrogen was tethered to the anions in the melt. The channel's gap, which the barrier for electrons subtracts, is unchecked, as are the density, the permittivity and the bonds.", "properties": {}}, "caveats": ["The barriers rest on the dipoles of the film's faces, which the potential and the assumed amount of hydrogen set, and the standard errors leave that out. The potential feels no long-range field, and nothing keeps a film unpolarised. So a stack's barriers are for the film's middle, between faces whose own can differ by 2 eV. An insulator that is grown on a sheet may meet it quite differently, and its screening of the sheet's gap isn't included.", "A stack has a gap if r²SCAN gives it over 0.3 eV at its one k-point. The others are averaged in, and the mean is unsound if they are the majority.", "By our own rule, a cell is partly crystallised if its cations' strongest Bragg peak is over half a perfect crystal's. Glassy ones have 0.15 to 0.4 of it, and some lie between.", "The hybrid's gaps of these glasses can miss those of real films by about 2 eV either way. Silica's is 9.9 eV against a measured 8.9 (Afanas'ev and Stesmans, 2000).", "The quick quench leaves defects in some films, such as molecules of water, or silicon with under four anions."], "against_photoemission": "This very pair wasn't compared. In the check's ZrO₂ on monolayer MoS₂, the barrier for holes is 1.51 eV below one group's measured value. In the check's ZrO₂ on multilayer MoS₂, the barrier for holes is 0.23 eV above one group's measured value. Those two groups' measurements conflict by about 1.7 eV, once the calculated change with thickness is allowed for. This design may miss by another amount.", "this_stack": {"electron_barrier_ev": 3.182, "hole_barrier_ev": 0.455, "r2scan_gap_at_one_k_point_ev": 1.575}, "mean_of_all_stacks": {"electron_barrier_ev": 2.478, "hole_barrier_ev": 1.16, "percent_with_a_gap": 100.0}, "partly_crystallised": false, "strongest_bragg_peak_of_the_cations": 0.375, "closest_pair_across_without_hydrogen": {"atoms": "S–O", "angstrom": 2.83}, "hydrogens_on_no_anion": 0, "oxygens_with_two_or_more_hydrogens": 0, "quench_ps": 13.8, "structure_from_learned_potential": {"lattice_angstrom": [[11.0, 0.0, 0.0], [-5.5, 9.526, 0.0], [0.0, 0.0, 24.335]], "sites_fractional": [["Mo", 0.1805, 0.6937, 0.0666], ["S", 0.8482, 0.3612, 0.0], ["S", 0.848, 0.3624, 0.1247], ["Mo", 0.3458, 0.0253, 0.0659], ["S", 0.016, 0.6958, 0.0017], ["S", 0.0126, 0.6946, 0.1299], ["Mo", 0.1785, 0.191, 0.0674], ["S", 0.8478, 0.8592, 0.0015], ["S", 0.8462, 0.8592, 0.1294], ["Mo", 0.347, 0.5277, 0.0667], ["S", 0.0148, 0.1917, 0.0017], ["S", 0.0111, 0.1934, 0.1298], ["Mo", 0.5138, 0.86, 0.0651], ["S", 0.1824, 0.5292, 0.0024], ["S", 0.179, 0.5245, 0.1301], ["Mo", 0.5158, 0.3592, 0.0663], ["S", 0.18, 0.027, 0.0026], ["S", 0.1799, 0.0254, 0.1306], ["Mo", 0.6803, 0.6922, 0.0651], ["S", 0.3472, 0.3598, 0.0055], ["S", 0.3491, 0.3603, 0.1306], ["Mo", 0.8473, 0.0259, 0.0652], ["S", 0.5121, 0.6916, 0.0016], ["S", 0.5143, 0.6947, 0.1292], ["Mo", 0.6795, 0.1921, 0.0635], ["S", 0.3457, 0.8592, 0.0019], ["S", 0.349, 0.8607, 0.1294], ["Mo", 0.8469, 0.5293, 0.0641], ["S", 0.5102, 0.1916, 0.0013], ["S", 0.5151, 0.1914, 0.1288], ["Mo", 0.0139, 0.8606, 0.066], ["S", 0.6783, 0.5252, 0.0008], ["S", 0.6815, 0.5267, 0.1294], ["Mo", 0.0155, 0.3598, 0.0643], ["S", 0.6806, 0.0248, 0.0005], ["S", 0.682, 0.0284, 0.1281], ["O", 0.1688, 0.7281, 0.5835], ["O", 0.5787, 0.413, 0.3597], ["O", 0.829, 0.3013, 0.4026], ["O", 0.6508, 0.9454, 0.4279], ["O", 0.7665, 0.2487, 0.2347], ["La", 0.0972, 0.8954, 0.5544], ["Zr", 0.1171, 0.2544, 0.5418], ["O", 0.1708, 0.4642, 0.5712], ["O", 0.7582, 0.5906, 0.8303], ["O", 0.432, 0.0813, 0.3881], ["O", 0.2589, 0.8805, 0.2549], ["O", 0.915, 0.9058, 0.6209], ["O", 0.1176, 0.496, 0.4441], ["La", 0.6735, 0.8475, 0.6223], ["O", 0.7254, 0.6881, 0.7009], ["Zr", 0.1951, 0.6229, 0.5162], ["O", 0.6344, 0.7812, 0.7993], ["Zr", 0.7349, 0.0657, 0.2707], ["Zr", 0.0231, 0.3063, 0.3938], ["La", 0.362, 0.5179, 0.6286], ["O", 0.3388, 0.3817, 0.545], ["O", 0.0904, 0.7342, 0.341], ["O", 0.8814, 0.0048, 0.2512], ["O", 0.1859, 0.288, 0.2504], ["O", 0.1517, 0.8991, 0.6624], ["Zr", 0.68, 0.4732, 0.6601], ["O", 0.888, 0.62, 0.6474], ["O", 0.365, 0.8334, 0.7966], ["Zr", 0.0733, 0.1145, 0.2957], ["O", 0.2704, 0.1391, 0.3184], ["O", 0.0238, 0.1145, 0.3771], ["Zr", 0.0411, 0.7189, 0.2631], ["O", 0.6086, 0.6702, 0.2511], ["La", 0.418, 0.4039, 0.2898], ["O", 0.4563, 0.2485, 0.494], ["O", 0.5461, 0.229, 0.8602], ["La", 0.7623, 0.3859, 0.3123], ["O", 0.4698, 0.9895, 0.4876], ["La", 0.8781, 0.974, 0.4545], ["O", 0.71, 0.8842, 0.5302], ["O", 0.2522, 0.3792, 0.3847], ["La", 0.0107, 0.4946, 0.6324], ["O", 0.8341, 0.6332, 0.2757], ["O", 0.3207, 0.5666, 0.2703], ["O", 0.8273, 0.7749, 0.373], ["O", 0.108, 0.4911, 0.3427], ["O", 0.641, 0.1356, 0.7584], ["O", 0.7869, 0.3473, 0.6692], ["O", 0.784, 0.0639, 0.682], ["Zr", 0.3483, 0.6896, 0.7468], ["O", 0.8845, 0.2307, 0.8227], ["O", 0.1648, 0.1462, 0.6119], ["Zr", 0.6152, 0.603, 0.7737], ["O", 0.542, 0.925, 0.2418], ["Zr", 0.6453, 0.1416, 0.6733], ["O", 0.5849, 0.5888, 0.472], ["Zr", 0.0078, 0.7472, 0.4213], ["O", 0.4338, 0.5627, 0.7267], ["La", 0.3287, 0.285, 0.8838], ["O", 0.9948, 0.2287, 0.473], ["O", 0.2196, 0.6631, 0.6828], ["O", 0.9775, 0.5016, 0.5352], ["Zr", 0.3441, 0.8524, 0.6311], ["Zr", 0.0868, 0.373, 0.8432], ["Zr", 0.9492, 0.8178, 0.6845], ["O", 0.5713, 0.3387, 0.2529], ["O", 0.9547, 0.1963, 0.5932], ["O", 0.1582, 0.2422, 0.8134], ["Zr", 0.3318, 0.1456, 0.654], ["Zr", 0.8109, 0.8077, 0.2898], ["Zr", 0.8376, 0.408, 0.4795], ["O", 0.4984, 0.6193, 0.3583], ["O", 0.7046, 0.1994, 0.4909], ["O", 0.4249, 0.0296, 0.6874], ["La", 0.2867, 0.1884, 0.4249], ["O", 0.6981, 0.4027, 0.5381], ["Zr", 0.5296, 0.8501, 0.4989], ["Zr", 0.5394, 0.1577, 0.5444], ["O", 0.9544, 0.9823, 0.7279], ["Zr", 0.2754, 0.9522, 0.3396], ["O", 0.5954, 0.5656, 0.6013], ["Zr", 0.5416, 0.4505, 0.53], ["O", 0.9276, 0.8069, 0.4821], ["O", 0.1248, 0.0939, 0.4999], ["O", 0.9778, 0.4884, 0.8616], ["O", 0.6578, 0.4382, 0.7396], ["O", 0.2116, 0.5023, 0.7847], ["O", 0.0095, 0.5281, 0.2421], ["O", 0.1941, 0.3801, 0.9074], ["O", 0.4081, 0.3557, 0.671], ["Zr", 0.1119, 0.4293, 0.2664], ["O", 0.6849, 0.8846, 0.3195], ["O", 0.144, 0.7555, 0.4751], ["Zr", 0.2958, 0.5886, 0.3891], ["O", 0.0287, 0.9043, 0.2801], ["La", 0.3915, 0.0446, 0.7872], ["O", 0.4463, 0.4201, 0.8095], ["O", 0.9625, 0.2434, 0.3057], ["Zr", 0.6531, 0.5932, 0.3983], ["O", 0.664, 0.1332, 0.3317], ["O", 0.4843, 0.8109, 0.6796], ["La", 0.7599, 0.3621, 0.8082], ["Zr", 0.0032, 0.1299, 0.6613], ["La", 0.7771, 0.0137, 0.778], ["O", 0.3391, 0.0224, 0.5818], ["O", 0.8231, 0.5456, 0.4241], ["O", 0.581, 0.0241, 0.5999], ["O", 0.1491, 0.9507, 0.3994], ["O", 0.4099, 0.7445, 0.5698], ["O", 0.2811, 0.1501, 0.7353], ["O", 0.5474, 0.2569, 0.6236], ["Zr", 0.6183, 0.1031, 0.4148], ["Zr", 0.4844, 0.7641, 0.2921], ["O", 0.3644, 0.786, 0.3495], ["O", 0.1356, 0.3235, 0.6904], ["Zr", 0.2902, 0.3437, 0.7489], ["O", 0.2419, 0.0472, 0.8608], ["O", 0.3726, 0.6763, 0.4632], ["H", 0.3434, 0.9046, 0.2341], ["H", 0.8027, 0.2992, 0.2006], ["H", 0.6081, 0.6558, 0.2119], ["H", 0.5681, 0.2873, 0.2204], ["H", 0.7814, 0.6409, 0.8644], ["H", 0.1458, 0.008, 0.8494], ["H", 0.5546, 0.1862, 0.8935], ["H", 0.0154, 0.5772, 0.8801]]}, "structure_after_r2scan": {"lattice_angstrom": [[11.0, 0.0, 0.0], [-5.5, 9.526, 0.0], [0.0, 0.0, 24.335]], "sites_fractional": [["Mo", 0.1963, 0.7213, 0.0645], ["S", 0.8639, 0.3895, 0.9986], ["S", 0.8635, 0.3892, 0.1254], ["Mo", 0.3619, 0.0543, 0.0641], ["S", 0.0308, 0.723, 1.0], ["S", 0.0294, 0.7223, 0.1289], ["Mo", 0.1956, 0.2218, 0.0652], ["S", 0.8632, 0.8883, 0.9997], ["S", 0.8617, 0.8871, 0.1282], ["Mo", 0.3631, 0.5561, 0.064], ["S", 0.0297, 0.2204, 0.0], ["S", 0.0279, 0.2223, 0.1287], ["Mo", 0.5295, 0.8884, 0.0634], ["S", 0.197, 0.556, 0.9993], ["S", 0.1962, 0.5536, 0.1282], ["Mo", 0.5306, 0.3885, 0.0646], ["S", 0.1957, 0.0561, 0.0004], ["S", 0.1961, 0.055, 0.1292], ["Mo", 0.6956, 0.7213, 0.0636], ["S", 0.3636, 0.3889, 0.0018], ["S", 0.3644, 0.3899, 0.129], ["Mo", 0.8628, 0.0547, 0.0642], ["S", 0.5292, 0.7217, 0.9992], ["S", 0.5296, 0.723, 0.128], ["Mo", 0.6966, 0.2211, 0.0626], ["S", 0.3617, 0.8878, 0.9997], ["S", 0.3639, 0.8884, 0.128], ["Mo", 0.8634, 0.5564, 0.0635], ["S", 0.5279, 0.221, 0.9997], ["S", 0.5308, 0.2201, 0.1275], ["Mo", 0.0297, 0.889, 0.0644], ["S", 0.6957, 0.5547, 0.9995], ["S", 0.697, 0.5558, 0.1282], ["Mo", 0.0307, 0.3886, 0.0629], ["S", 0.697, 0.0543, 0.9989], ["S", 0.6959, 0.0547, 0.1273], ["O", 0.1622, 0.7162, 0.5869], ["O", 0.5724, 0.3987, 0.362], ["O", 0.8206, 0.2888, 0.4017], ["O", 0.6414, 0.9318, 0.4296], ["O", 0.7532, 0.2373, 0.2331], ["La", 0.0901, 0.8851, 0.5581], ["Zr", 0.1075, 0.2438, 0.5441], ["O", 0.1614, 0.4527, 0.571], ["O", 0.7716, 0.6038, 0.8207], ["O", 0.4202, 0.0675, 0.3896], ["O", 0.2597, 0.88, 0.2563], ["O", 0.9125, 0.8946, 0.6254], ["O", 0.1005, 0.4933, 0.4438], ["La", 0.6715, 0.8387, 0.6254], ["O", 0.7219, 0.6841, 0.7029], ["Zr", 0.1818, 0.6139, 0.5186], ["O", 0.5786, 0.7614, 0.7931], ["Zr", 0.728, 0.0558, 0.2722], ["Zr", 0.0159, 0.3003, 0.3942], ["La", 0.3548, 0.5115, 0.6274], ["O", 0.3293, 0.3684, 0.5432], ["O", 0.091, 0.7274, 0.3442], ["O", 0.8777, 0.9955, 0.2517], ["O", 0.1803, 0.2793, 0.2509], ["O", 0.1481, 0.8849, 0.6662], ["Zr", 0.6707, 0.4629, 0.6614], ["O", 0.8829, 0.6056, 0.6543], ["O", 0.3178, 0.8108, 0.7943], ["Zr", 0.0644, 0.1086, 0.2967], ["O", 0.2636, 0.1383, 0.3212], ["O", 0.0119, 0.1079, 0.3771], ["Zr", 0.0431, 0.7115, 0.2667], ["O", 0.6165, 0.6625, 0.2529], ["La", 0.4101, 0.3921, 0.2939], ["O", 0.4481, 0.2339, 0.4962], ["O", 0.5386, 0.2289, 0.8563], ["La", 0.7519, 0.3731, 0.3152], ["O", 0.4656, 0.9791, 0.4891], ["La", 0.8728, 0.9641, 0.4559], ["O", 0.7052, 0.8727, 0.5321], ["O", 0.2454, 0.3716, 0.3886], ["La", 0.0091, 0.4836, 0.6374], ["O", 0.8368, 0.626, 0.2786], ["O", 0.3222, 0.5579, 0.2643], ["O", 0.8222, 0.7659, 0.3755], ["O", 0.1116, 0.4852, 0.342], ["O", 0.6296, 0.1136, 0.7611], ["O", 0.7829, 0.3367, 0.6841], ["O", 0.7852, 0.0583, 0.685], ["Zr", 0.3697, 0.6944, 0.7516], ["O", 0.8802, 0.223, 0.821], ["O", 0.158, 0.1336, 0.6132], ["Zr", 0.6056, 0.5957, 0.7734], ["O", 0.5378, 0.9111, 0.2415], ["Zr", 0.6389, 0.1277, 0.6753], ["O", 0.5735, 0.573, 0.472], ["Zr", 0.0037, 0.7386, 0.4245], ["O", 0.4353, 0.5511, 0.7212], ["La", 0.3161, 0.2744, 0.8808], ["O", 0.9908, 0.2264, 0.4741], ["O", 0.2373, 0.6465, 0.6803], ["O", 0.9671, 0.4926, 0.5389], ["Zr", 0.3387, 0.8408, 0.6355], ["Zr", 0.084, 0.3701, 0.8387], ["Zr", 0.9459, 0.8064, 0.6893], ["O", 0.5705, 0.345, 0.2501], ["O", 0.9483, 0.1861, 0.5968], ["O", 0.1543, 0.2371, 0.8117], ["Zr", 0.3281, 0.1367, 0.6539], ["Zr", 0.8117, 0.8009, 0.2932], ["Zr", 0.8349, 0.3967, 0.4801], ["O", 0.493, 0.6056, 0.3588], ["O", 0.7008, 0.1885, 0.4909], ["O", 0.4206, 0.0244, 0.6885], ["La", 0.2772, 0.1816, 0.4299], ["O", 0.6919, 0.3907, 0.537], ["Zr", 0.5242, 0.8394, 0.5024], ["Zr", 0.5372, 0.1471, 0.5462], ["O", 0.9489, 0.9705, 0.7319], ["Zr", 0.2628, 0.953, 0.3406], ["O", 0.5927, 0.5545, 0.6017], ["Zr", 0.5342, 0.4371, 0.5311], ["O", 0.9181, 0.7929, 0.4845], ["O", 0.1104, 0.0802, 0.5019], ["O", 0.9834, 0.4978, 0.8422], ["O", 0.6271, 0.423, 0.7396], ["O", 0.2258, 0.4997, 0.7842], ["O", 0.0166, 0.5273, 0.2381], ["O", 0.1811, 0.3744, 0.9066], ["O", 0.3999, 0.3433, 0.6676], ["Zr", 0.1121, 0.4246, 0.2662], ["O", 0.6828, 0.8764, 0.32], ["O", 0.1428, 0.7555, 0.4787], ["Zr", 0.2926, 0.5812, 0.3935], ["O", 0.031, 0.8991, 0.2827], ["La", 0.3785, 0.0324, 0.7871], ["O", 0.4399, 0.4211, 0.8114], ["O", 0.9542, 0.2383, 0.3042], ["Zr", 0.6493, 0.5813, 0.4], ["O", 0.6513, 0.1198, 0.3318], ["O", 0.496, 0.8303, 0.686], ["La", 0.7556, 0.3527, 0.7969], ["Zr", 0.9995, 0.1183, 0.6644], ["La", 0.7674, 0.0025, 0.7794], ["O", 0.3357, 0.0134, 0.5838], ["O", 0.8201, 0.5352, 0.4234], ["O", 0.5852, 0.0211, 0.6002], ["O", 0.1339, 0.9435, 0.4008], ["O", 0.4119, 0.7398, 0.5751], ["O", 0.2752, 0.1438, 0.7351], ["O", 0.5523, 0.2499, 0.6254], ["Zr", 0.6075, 0.0883, 0.4166], ["Zr", 0.4819, 0.7484, 0.2927], ["O", 0.3631, 0.7672, 0.3496], ["O", 0.1303, 0.3151, 0.6912], ["Zr", 0.2898, 0.3405, 0.7463], ["O", 0.2167, 0.0357, 0.8562], ["O", 0.3625, 0.6635, 0.4682], ["H", 0.3485, 0.8922, 0.2423], ["H", 0.8144, 0.3057, 0.2065], ["H", 0.6249, 0.6155, 0.2208], ["H", 0.5632, 0.2773, 0.2233], ["H", 0.8196, 0.6502, 0.8539], ["H", 0.1354, 0.0196, 0.8349], ["H", 0.5565, 0.191, 0.8891], ["H", 0.0395, 0.5989, 0.8431]]}, "definitions": "The barrier for holes is the channel's valence edge less the insulator's, and that for electrons is the insulator's conduction edge less the channel's. By our own rule, the glass's valence edge passes over one filled level for every 20 anions, which in oxides usually puts it 0.2 to 0.7 eV under the highest, and with nitrogen can put it further. Its conduction edge passes over up to as many empty levels that are spread over fewer than ten atoms.", "run_times": ["r²SCAN and HSE06 on the channel in our DFT code, 2 runs (3 to 12 atoms): 8 to 30 s each on 16 vCPUs (AMD EPYC, Intel Xeon).", "melt, quench and vibrations of the glass with PET-MAD, 6 runs (97 atoms): 1,274 to 2,112 s each on 4 vCPUs (AMD EPYC, Intel Xeon).", "r²SCAN relaxation of the glass in our DFT code, 6 runs (97 atoms): 145 to 419 s each on 16 vCPUs (AMD EPYC).", "levels of the glass in our DFT code, once with HSE06 and twice with dielectric-dependent PBE0, 6 runs (97 atoms): 240 to 477 s each on 16 vCPUs (AMD EPYC, Intel Xeon).", "melt and quench of the film with PET-MAD, 16 runs (126 atoms): 1,556 to 3,026 s each on 4 vCPUs (AMD EPYC).", "relaxation of the sheet on the film with PET-MAD and D3, 16 runs (162 atoms): 496 to 998 s each on 4 vCPUs (AMD EPYC).", "r²SCAN+rVV10 relaxation of the stack in our DFT code, 16 runs (162 atoms): 68 to 155 s each on 16 vCPUs (AMD EPYC, Intel Xeon)."]}